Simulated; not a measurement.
{"formula": "PbIn2Br6", "space_group": "R3", "property": "spin–orbit splittings at the band edges", "method": {"name": "r²SCAN with spin–orbit coupling", "program": "dft", "known_error": "In our tests on 11 semiconductors with no atom heavier than tellurium, r²SCAN's split-off energies were typically 5% under the measured ones (in Carrier and Wei, arXiv:cond-mat/0403409), while its gaps are usually too narrow, and its spin splittings have had only one test against measurement (Sakano et al., arXiv:1205.3005)."}, "notes": ["The bands, and so the gap, were made self-consistent with spin–orbit coupling, with no atom moved.", "Coordinates of k are in the reciprocal axes of the conventional cell.", "The remaining notes are on the crystal's structure and ground state.", "Without spin–orbit coupling, the gap in r²SCAN+rVV10 of a halide of Tl or Pb is typically about 10% too narrow."], "structure": {"cell": {"a": 7.402, "c": 18.314}, "sites": [["Pb", "3a", 0, 0, 0], ["In", "3a", 0, 0, 0.2066], ["In", "3a", 0, 0, 0.4799], ["Br", "9b", 0.0016, 0.5893, 0.9517], ["Br", "9b", 0.1057, 0.3431, 0.7809]], "relaxed_in": "r²SCAN+rVV10", "starting_structure": "a calculated one from the Alexandria database"}, "values": {"r²SCAN_gap_without_the_coupling_eV": 2.2, "r²SCAN_gap_with_the_coupling_eV": 2.15, "valence_top_at": "near k = (0.21, −0.17, 1.5)", "conduction_bottom_at": "near k = (0.04, 0.04, 0)", "valence_spin_splitting_meV": 17, "conduction_spin_splitting_meV": 47, "conduction_spin_splitting_coefficient_α_eV_Å": 0.33}, "ground_state": {"method": "r²SCAN+rVV10", "program": "dft", "energy_above_hull_meV_per_atom": 30, "magnetic_order": "none"}, "notes_on_the_results": {"notes": ["Without the coupling, neither edge is a threefold level that lies clear of the other bands, so no split-off energy is given.", "Spins at the valence edge: the band's two branches lie 17 meV apart. The edge lies 0.187 Å⁻¹ from the zone-boundary point k = (0, 0, 1.5), where time reversal makes them meet, and 30 meV higher than the band there. That is more than the splitting, so the edge has been moved by something else, and no linear coefficient describes it. Close to that point the band's branches part by 2αk, with α of 0.06 eV Å across [0 0 1] and next to nothing along it, which doesn't count as the edge's.", "Spins at the conduction edge: the band's two branches lie 47 meV apart. The edge lies 0.071 Å⁻¹ from Γ, where time reversal makes them meet, and 8.5 meV lower than the band there. Near Γ they part by 2αk, with a linear coefficient α of 0.33 eV Å across [0 0 1] and next to nothing along it. The spins mix Rashba's pattern with a radial one. Their component along any one axis makes up at most 50% of their squared length, with each direction of k weighted by its splitting squared. Rashba's pattern makes up 74% of the spins' squared length, with the same weights."]}, "run_times": {"this_property": ["r²SCAN single point, 2 runs (9 atoms): 11 s (3×3×3 k-mesh) and 19 s (5×5×5 k-mesh) on 4 vCPUs (Intel Xeon).", "r²SCAN single point with band energies, 3 runs (9 atoms, 3×3×3 k-mesh): from 11 s (bands at 15 k-points) to 26 s (bands at 33 k-points) on 4 vCPUs (Intel Xeon), summing to 58 s.", "r²SCAN+SOC single point with band energies (9 atoms, 3×3×3 k-mesh, with a search for the band edges over many further k-points): 24 s on 16 vCPUs (Intel Xeon).", "Together these used 12 vCPU-minutes."]}}